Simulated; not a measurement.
{"formula": "Mn3Sb2", "space_group": "R-3m", "property": "Mössbauer parameters", "of": {"nucleus": "121Sb"}, "method": {"name": "r²SCAN", "program": "dft", "known_error": "In our tests its isomer shifts missed 16 measured ones by 0.5 mm/s on average, and its quadrupole couplings missed 83 measured ones of various elements, three of them Sb's, by 10% in the median."}, "notes": ["The parameters are for atoms at rest. Velocities are for the γ ray of 37.13 keV. The coupling is eQVzz, for the ground level's tabulated quadrupole moment Q of −543 mb (Stone, IAEA, INDC(NDS)-0833, 2021). A site's number counts its element's sites in the structure's order.", "The hyperfine field rests on the calculated magnetic order, leaves out its orbital and dipolar parts, and isn't given as a value. At Sb in Pd₂MnSb it was 15% too large (Phys. Rev. C 13, OSTI 7362589).", "The isomer shift is against InSb, from the density at the nucleus by a straight line that is fitted to the measured shifts of 16 sites. In our tests that line put InSb itself at +0.47 mm/s, and not at zero. How well it ranks similar crystals hasn't been tested.", "Spin–orbit coupling is left out, which can move the gradients at and beside Sb. In our tests it moved some heavy elements' by next to nothing, and Bi's in Bi₂Se₃ by over half.", "The gradients are those of the magnetic state, whose order, uneven filling of the orbitals or slight distortion can give a site a gradient or an asymmetry that the structure's symmetry forbids.", "The remaining notes are on the crystal's structure and ground state.", "r²SCAN can give a metal moments that are too large, or that the real one lacks, and can choose the wrong order.", "r²SCAN's large moments on Mn made several metals' volumes over 5% too large in our tests."], "caution": "The crystal's structure or ground state is in some doubt; see the notes after the results.", "structure": {"cell": {"a": 5.726, "c": 20.646}, "sites": [["Mn", "18h", 0.1638, 0.8362, 0.4424], ["Sb", "6c", 0, 0, 0.1119], ["Sb", "6c", 0, 0, 0.3316]], "relaxed_in": "r²SCAN", "starting_structure": "a calculated one from the Alexandria database"}, "values": {"sites": {"Sb1": {"isomer_shift_mm_per_s": 0.66, "quadrupole_coupling_mm_per_s": -2.78, "Vzz_1e21_V_per_m2": 6.34, "asymmetry": 0.53, "Vzz_axis": "at 90° to its shortest bond (to Mn)", "contact_hyperfine_field_T": null}, "Sb2": {"isomer_shift_mm_per_s": -0.28, "quadrupole_coupling_mm_per_s": 8.27, "Vzz_1e21_V_per_m2": -18.9, "asymmetry": 0.06, "Vzz_axis": "along c", "contact_hyperfine_field_T": null}}, "mean_isomer_shift_mm_per_s": 0.19}, "ground_state": {"method": "r²SCAN", "program": "dft", "energy_above_hull_meV_per_atom": 89, "magnetic_order": "antiferromagnetic"}, "notes_on_the_results": {"notes": ["At Sb1 the calculation gives a contact hyperfine field of size 33.1 T.", "At Sb2 the calculation gives a contact hyperfine field of size 6.6 T.", "By Löwdin's projections, Sb1's valence shell holds 1.74 s and 4.02 p electrons, of which the p orbital along the axis of Vzz holds 1.31 electrons, and the two across it 1.35 each on average; Sb2's valence shell holds 1.75 s and 3.76 p electrons, of which the p orbital along the axis of Vzz holds 1.41 electrons, and the two across it 1.17 each on average. These counts move charge from anions to cations, so they compare only between sites with like neighbours, and to about 0.03 electron. In our tests such counts followed large changes of a gradient, but not always those of about 10%. In a few test crystals an s electron was worth about −19 mm/s of shift, and a p electron +1.", "The remaining notes are on the crystal's structure and ground state.", "Another structure of this formula, one built by analogy with a form of Mn₃As₂, in space group C2/m, lies 41 meV per atom below the crystal.", "A non-collinear magnetic order, of which none was calculated, is likely to be lower.", "In its magnetic order, a distortion strains the crystal by up to 2.9% and shifts atoms by up to 0.04 Å, which is averaged out in the structure that is given."]}, "run_times": {"this_property": ["r²SCAN single point with electric field gradients, 2 runs (20 atoms, spin-polarised): 2.1 min (243 k-points) and 3.9 min (576 k-points) on 16 vCPUs (AMD EPYC).", "r²SCAN single point (20 atoms, 243 k-points, spin-polarised): 2.1 min on 16 vCPUs (AMD EPYC).", "Together these used 2.2 vCPU-hours."]}}